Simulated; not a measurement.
{"formula": "Ba2ScGaO5", "space_group": "Imma", "property": "Seebeck coefficient against doping and temperature", "of": {"carriers": "electrons"}, "method": {"name": "Boltzmann equation at a constant relaxation time, on HSE06's bands with spin–orbit coupling, as our own script fitted them to its levels and r²SCAN's", "program": "The DFT code and BoltzTraP2 26.3.1", "known_error": "In our only tests with gaps over 1 eV in r²SCAN, on three oxides and TiCoSb, whose gaps reach 2.2 eV, it fell short of all 14 measured coefficients, typically by a third."}, "notes": ["BoltzTraP2 interpolated the bands from 123 k-points that symmetry leaves distinct, and misses further points near the edges by about 2 meV.", "Each mass is that of one parabolic band with as many electrons and the same conductivity or Seebeck coefficient.", "The values without an axis are for grains of all orientations side by side.", "While one sign of carrier conducts, the coefficient depends on how the relaxation time changes with energy, and not on its length. The second set of values has scattering in proportion to the density of states, which in doped crystals missed measurements by more, nearly always falling short, and sometimes had the wrong sign.", "The highest power factor is sought among the dopings of 10¹⁷ to 10²¹ per cm³ that give the coefficient the carriers' own sign, and leave the Fermi level within 0.5 eV of the gap.", "Doping only moves the Fermi level in the static crystal's bands, which is crude at 10²¹ per cm³. Phonon drag and polarons are left out, and whether the crystal can be so doped or so heated isn't calculated.", "The remaining notes are on the crystal's structure and ground state.", "The gap in r²SCAN is typically 20 to 30% too narrow, by our tests."], "structure": {"cell": {"a": 5.903, "b": 15.39, "c": 6.053}, "sites": [["Ba", "8h", 0, 0.1185, 0.5038], ["Sc", "4a", 0, 0, 0], ["Ga", "4e", 0, 0.25, 0.0629], ["O", "4c", 0.25, 0.25, 0.25], ["O", "8g", 0.25, 0.0099, 0.25], ["O", "8h", 0, 0.1426, 0.9369]], "relaxed_in": "r²SCAN", "starting_structure": "a guess, made by putting other elements into another crystal's structure, and relaxing or resizing it with learned potentials"}, "values": {"net_doping_per_cm3": [1e+18, 1e+19, 1e+20, 1e+21], "seebeck_coefficient_microvolt_per_K": {"300 K": [-425, -233, -81, -20], "600 K": [-517, -321, -143, -39], "900 K": [-573, -376, -189, -56]}, "seebeck_coefficient_with_scattering_by_density_of_states_microvolt_per_K": {"300 K": [-373, -185, -49, -3], "600 K": [-463, -268, -97, -7], "900 K": [-515, -318, -135, -11]}, "seebeck_coefficient_by_axis_microvolt_per_K": {"a": {"300 K": [-424, -232, -79, -22], "600 K": [-515, -319, -141, -43], "900 K": [-570, -373, -187, -63]}, "b": {"300 K": [-425, -233, -81, -19], "600 K": [-518, -321, -143, -35], "900 K": [-572, -375, -188, -49]}, "c": {"300 K": [-426, -234, -82, -22], "600 K": [-519, -323, -145, -44], "900 K": [-576, -379, -193, -63]}}, "conductivity_over_relaxation_time_1e18_per_ohm_m_s": {"300 K": [0.05, 0.49, 4.6, 32], "600 K": [0.047, 0.46, 4.4, 31], "900 K": [0.044, 0.43, 4.2, 30]}, "conductivity_over_relaxation_time_by_axis_1e18_per_ohm_m_s": {"a": {"300 K": [0.033, 0.33, 3.0, 20], "600 K": [0.03, 0.3, 2.8, 20], "900 K": [0.028, 0.28, 2.7, 19]}, "b": {"300 K": [0.078, 0.78, 7.3, 50], "600 K": [0.074, 0.73, 7.0, 48], "900 K": [0.069, 0.69, 6.6, 46]}, "c": {"300 K": [0.038, 0.38, 3.5, 27], "600 K": [0.036, 0.36, 3.4, 26], "900 K": [0.034, 0.34, 3.2, 25]}}, "fermi_level_above_the_conduction_band_bottom_eV": {"300 K": [-0.06, 0.0, 0.12, 0.49], "600 K": [-0.18, -0.06, 0.1, 0.48], "900 K": [-0.33, -0.14, 0.07, 0.47]}, "conductivity_mass_in_electron_masses": {"300 K": [0.57, 0.57, 0.61, 0.88], "600 K": [0.6, 0.61, 0.64, 0.9], "900 K": [0.65, 0.65, 0.68, 0.94]}, "seebeck_mass_in_electron_masses": {"300 K": [0.59, 0.59, 0.61, 0.67], "600 K": [0.6, 0.6, 0.62, 0.66], "900 K": [0.62, 0.62, 0.63, 0.63]}, "highest_power_factor_over_relaxation_time_1e10_W_per_m_K2_s": {"300 K": 3.3, "600 K": 9.0, "900 K": 16}, "doping_at_that_power_factor_per_cm3": {"300 K": 4e+19, "600 K": 1e+20, "900 K": 2e+20}, "seebeck_coefficient_at_that_power_factor_microvolt_per_K": {"300 K": -130, "600 K": -136, "900 K": -143}, "gap_of_these_bands_eV": 4.42}, "ground_state": {"method": "r²SCAN", "program": "dft", "energy_above_hull_meV_per_atom": 11, "magnetic_order": "none"}, "notes_on_the_results": {"notes": ["The bands are r²SCAN's, corrected by a fit to HSE06's own levels at 36 k-points. Near the edges the fit misses a point that is left out of it by about 5 meV, on average.", "The bands have a gap of 4.42 eV, against a gap of 3.40 eV in r²SCAN with spin–orbit coupling.", "Within 0.3 eV of their bottom, the conduction bands have minima at Γ (one valley).", "The remaining notes are on the crystal's structure and ground state.", "The crystal lies 11 meV per atom above another structure of this formula, one from our own calculations in space group Cmcm."]}, "run_times": {"this_property": ["r²SCAN+SOC single point with band energies, 5 runs (18 atoms, 32 k-points): from 6 s (bands at 4 k-points) to 31 s (bands at 48 k-points) on 16 vCPUs, summing to 1.8 min.", "Gaussian-process model of a hybrid's correction to the bands, 3 runs: 1 to 2 s each on 4 vCPUs (AMD EPYC), summing to 5 s.", "HSE06+SOC single point with band energies, 2 runs (18 atoms, 16 k-points, light settings): 81 s (bands at 12 k-points) and 3.2 min (bands at 18 k-points) on 16 vCPUs.", "BoltzTraP2, band interpolation and Boltzmann transport (18 atoms, 13 bands, 123 irreducible k-points): 6 s on 4 vCPUs (AMD EPYC).", "BoltzTraP2, band interpolation and search for valleys (18 atoms, 13 bands, 123 irreducible k-points): 2 s on 4 vCPUs (AMD EPYC).", "Together these used 1.7 vCPU-hours."]}}